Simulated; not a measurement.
{"formula": "Cs2PbZn2Te4", "space_group": "C2/m", "property": "electric field gradients and quadrupole couplings", "method": {"name": "r²SCAN+rVV10", "program": "dft", "known_error": "In our tests on 74 crystals, 83 quadrupole couplings of various elements lay typically 10% from the measured ones, and within 25% four times in five, though small ones can be far off."}, "notes": ["The gradients are for atoms at rest. Vzz is the tensor's principal value of largest size. A coupling is the size of eQVzz/h, for the isotope's tabulated quadrupole moment Q (Stone, IAEA, INDC(NDS)-0833, 2021). A site's number counts its element's sites in the structure's order.", "Spin–orbit coupling is left out, which can move the gradients at and beside Pb and Te. In our tests it moved some heavy elements' by next to nothing, and Bi's in Bi₂Se₃ by over half.", "We haven't compared a gradient at Pb with measurement, so the known error doesn't cover it.", "The remaining notes are on the crystal's structure and ground state.", "Without spin–orbit coupling, a narrow gap in r²SCAN+rVV10 of a compound of Sb, Te, Hg or Tl can be too wide as well as too narrow.", "With spin–orbit coupling a gap in r²SCAN+rVV10 is usually too narrow, so it needn't be nearer the real one than the gap without."], "values": {"sites": {"Cs": {"Vzz_1e21_V_per_m2": -4.25, "asymmetry": 0.33, "isotope": "133Cs", "quadrupole_coupling_size_MHz": 0.352, "highest_NQR_line_MHz": 0.075}, "Pb": {"Vzz_1e21_V_per_m2": 23.9, "asymmetry": 0.01}, "Zn": {"Vzz_1e21_V_per_m2": -3.1, "asymmetry": 0.44, "Vzz_axis": "towards a neighbouring Te", "isotope": "67Zn", "quadrupole_coupling_size_MHz": 9.14, "highest_NQR_line_MHz": 2.65}, "Te1": {"Vzz_1e21_V_per_m2": -10.7, "asymmetry": 0.6}, "Te2": {"Vzz_1e21_V_per_m2": 17.1, "asymmetry": 0.24}}}, "structure": {"cell": {"a": 17.118, "b": 4.504, "c": 8.898, "beta": 109.37}, "sites": [["Cs", "4i", 0.1319, 0, 0.5436], ["Pb", "2a", 0, 0, 0], ["Zn", "4i", 0.3291, 0, 0.028], ["Te", "4i", 0.2031, 0, 0.1586], ["Te", "4i", 0.4753, 0, 0.2403]], "relaxed_in": "r²SCAN+rVV10", "starting_structure": "a calculated one from the Alexandria database"}, "ground_state": {"method": "r²SCAN+rVV10", "program": "dft", "energy_above_hull_meV_per_atom": 13, "magnetic_order": "none"}, "run_times": {"this_property": ["r²SCAN+rVV10 single point with electric field gradients (9 atoms, 135 k-points): 9 s on 16 vCPUs (AMD EPYC)."]}}